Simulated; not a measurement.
{"formula": "AgRhO2", "space_group": "R-3m", "property": "point defect", "of": {"defect": "O vacancy"}, "method": {"name": "r²SCAN supercell at one k-point, searched from several starting structures in PBEsol, corrected for its size, and set against HSE06's band edges", "program": "VASP 6.6.1, with our DFT code for the band edges and the permittivity, and pydefect 0.10.1 for the correction", "known_error": "Seven anion vacancies' levels were 0.6 eV from measured ones on average; formation energies were 0.5 eV off for Schottky and Frenkel pairs, nearly all in halides, and a like calculation of neutral oxygen vacancies was 0.8 eV off."}, "notes": ["Charges from +2 to 0 were calculated, in a supercell of 72 atoms whose images lie 9.9 Å apart. There, at one mean-value k-point, away from Γ, VASP relaxed five defect structures with PBEsol, and then, with r²SCAN, the best at each charge that the defect held. A relaxation stops, often at its first step in the second functional, once it is predicted to gain under 4 meV more in the first or 8 meV in the second, and that gain is counted. One that runs out of steps may have up to 50 meV left. The size correction (after Kumagai and Oba) uses a static permittivity of 11.8 to 12.4 by axis.", "O₂ is taken as no richer than at 1000 K and 1 bar, and all else is at 0 K.", "The remaining notes are on the crystal's structure and ground state.", "r²SCAN puts Cu's and Ag's filled d levels too high, so such a compound's gap is typically 0.8 to 1.5 eV too narrow, and can close."], "caution": "Some of these results are doubtful; see the notes after them.", "structure": {"cell": {"a": 3.075, "c": 18.684}, "sites": [["Ag", "3a", 0, 0, 0], ["Rh", "3b", 0, 0, 0.5], ["O", "6c", 0, 0, 0.1126]], "relaxed_in": "r²SCAN", "starting_structure": "a calculated one from the Materials Project"}, "values": {"host_band_gap_eV": 2.11, "stable_charges": [0], "further_charges_may_be_stable": true, "transition_levels": [], "formation_energy_with_fermi_level_at_valence_band_top_eV": {"0": 1.41}, "formation_energy_with_fermi_level_in_mid_gap_eV": 1.41, "growth_for_these_energies": {"favours_the_defect": "most", "chemical_potentials_from_elements_at_0_K_eV": {"O": -1.28}, "in_equilibrium_with": ["elemental Ag", "solid Rh₂O₃ from the Materials Project"]}, "opposite_growth": {"chemical_potentials_from_elements_at_0_K_eV": {"O": -1.1}, "in_equilibrium_with": ["O₂ gas at 1000 K and 1 bar"], "adds_to_formation_energy_eV": 0.18}}, "ground_state": {"method": "r²SCAN", "program": "our DFT code", "energy_above_hull_meV_per_atom": 0, "magnetic_order": "none"}, "notes_on_the_results": {"notes": ["Aligned by the mean electrostatic potential, HSE06's valence-band top lies 0.87 eV below r²SCAN's, and its conduction-band bottom 0.42 eV above r²SCAN's, whose gap is 0.82 eV with the supercell's settings. Unless it is said below, a deep level stays put while those edges move, so its depth changes by that edge's shift.", "The defect is neutral at every Fermi level, with no level in the gap.", "At a charge of 0, its 3 nearest Rh (at first 2.04 Å away) move about 0.1 Å inwards, and its nearest Ag (at first 2.10 Å away) moves about 0.65 Å inwards.", "No run was made at a negative charge, since the search stops where PBEsol shows no level of the defect's own for more electrons, so such a state isn't ruled out."]}, "run_times": {"this_property": ["Our DFT code, r²SCAN single point (4 atoms, 256 k-points): 4 s on 4 vCPUs (AMD EPYC).", "Our DFT code, HSE06 single point with band energies (4 atoms, 432 k-points, bands at 4 k-points): 52 s on 16 vCPUs (AMD EPYC).", "Our DFT code, r²SCAN single point with band energies (4 atoms, 432 k-points, bands at 4 k-points): 4 s on 4 vCPUs (AMD EPYC).", "Our DFT code, r²SCAN DFPT Γ-point phonons, permittivity and Born charges with their ground state (4 atoms, 400 k-points, further k-points of its own for the field's response): 33 s on 4 vCPUs (Intel Xeon).", "pydefect, finite-size charge corrections, 3 runs: 2 s each on 4 vCPUs, summing to 6 s.", "Its runs, timed or not, include those on the perfect crystal, and any on an element, but not those behind its hull of competing phases."]}}